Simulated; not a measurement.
{"formula": "BN", "space_group": "F-43m", "property": "the elastic constants, and the bulk, shear and Young's moduli, in HSE06+D3", "method": {"name": "small strains in HSE06, starting from the crystal as relaxed in HSE06+D3", "program": "dft", "run_in": "HSE06+D3", "as_run": ["The DFT code strained the relaxed crystal in HSE06+D3. Its stresses are corrected for a coarse k-mesh by runs of r²SCAN+rVV10."], "in_general": "The crystal is relaxed in HSE06, with D3 dispersion if its ground state is in HSE06+D3 or has layers, chains or molecules, and strained slightly along each independent direction, in its magnetic order. Each cell's atoms are relaxed on a coarse k-mesh, and r²SCAN's change of stress on a fine one corrects for that, except in magnetic, correlated or nearly gapless insulators. The moduli are Hill's means at 0 K. The DFT code relaxes the crystal and each strained cell's atoms, and gives the stresses. Our own scripts combine them and fit the constants."}, "notes": ["The DFT code strained the relaxed crystal in HSE06+D3. Its stresses are corrected for a coarse k-mesh by runs of r²SCAN+rVV10."], "structure": {"cell": {"a": 3.58}, "sites": [["B", "4a", 0, 0, 0], ["N", "4c", 0.25, 0.25, 0.25]], "relaxed_in": "HSE06+D3", "starting_structure": "a measured one from the Crystallography Open Database"}, "values": {"bulk_modulus_in_HSE06+D3_in_GPa": 413, "shear_modulus_in_HSE06+D3_in_GPa": 422, "Young's_modulus_in_HSE06+D3_in_GPa": 945}, "notes_on_the_results": {"notes": ["Elastic constants in GPa (atoms relaxed under strains of about 1%): C₁₁ = 855, C₁₂ = 192, C₄₄ = 497.", "A polycrystal, by Hill's mean: bulk modulus 413 GPa, shear modulus 422 GPa, Young's modulus 945 GPa, Poisson's ratio 0.12.", "Held at the hybrid's lattice and not its own, and with its atoms relaxed, r²SCAN+rVV10 gives a bulk modulus of 427 GPa and a shear modulus of 421 GPa."]}, "run_times": {"this_calculation": ["r²SCAN+rVV10 relaxation in a fixed cell for the elastic constants, 3 runs (2 atoms, 12×12×12 k-mesh): from 5 s (1 step) to 26 s (3 steps) on 4 vCPUs (Intel Xeon), summing to 55 s.", "HSE06+D3 relaxation in a fixed cell for the elastic constants, 2 runs (2 atoms, 6×6×6 k-mesh, 3 steps): 3 to 4 s each on 16 vCPUs (Intel Xeon).", "r²SCAN+rVV10 single point for the elastic constants, 4 runs (2 atoms): from 3 s (6×6×6 k-mesh) to 5 s (12×12×12 k-mesh) on 4 vCPUs (Intel Xeon), summing to 18 s.", "Together these used 6.7 vCPU-minutes."]}}